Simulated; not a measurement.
{"formula": "Ca16Mg12Pd", "space_group": "Cm", "property": "plasma frequency and Fermi velocity", "method": {"name": "r²SCAN", "program": "The DFT code and BoltzTraP2 26.3.1", "known_error": "In our tests on 28 metals, its plasma frequencies missed the measured ones by 13% in the median and were mostly too high, most of all in the magnets Fe and FeSn, at 1.7 and 2.6 times the measured."}, "notes": ["BoltzTraP2 interpolated the bands from 10728 irreducible k-points. The sums over the Fermi surface are at 300 K, without spin–orbit coupling. The plasma frequency is Drude's, unscreened. All electrons are taken to have one mean free path λ, which isn't calculated. Correlations that make electrons heavier are left out."], "values": {"plasma_frequency_eV": 2.09, "rms_fermi_velocity_1e5_m_per_s": 2.68, "resistivity_times_mean_free_path_1e-16_ohm_m2": 32.2, "lowest_plasma_frequency_eV": 2.06, "highest_plasma_frequency_eV": 2.15, "resistivity_times_mean_free_path_along_best_axis_1e-16_ohm_m2": 30.2, "resistivity_times_mean_free_path_along_worst_axis_1e-16_ohm_m2": 33.6}, "structure": {"cell": {"a": 12.353, "b": 17.244, "c": 10.629, "beta": 124.28}, "sites": [["Ca", "2a", 0, 0, 0], ["Ca", "2a", 0.0256, 0, 0.3674], ["Ca", "2a", 0.3049, 0, 0.0538], ["Ca", "2a", 0.4533, 0, 0.6624], ["Ca", "4b", 0.0266, 0.2937, 0.6564], ["Ca", "4b", 0.0586, 0.3866, 0.3791], ["Ca", "4b", 0.2141, 0.206, 0.0323], ["Ca", "4b", 0.3263, 0.329, 0.3463], ["Ca", "4b", 0.3529, 0.3441, 0.7627], ["Ca", "4b", 0.4464, 0.1425, 0.9342], ["Mg", "2a", 0.6566, 0, 0.1774], ["Mg", "2a", 0.8385, 0, 0.5566], ["Mg", "4b", 0.0063, 0.1917, 0.1688], ["Mg", "4b", 0.1015, 0.093, 0.7081], ["Mg", "4b", 0.1929, 0.1865, 0.5251], ["Mg", "4b", 0.2389, 0.4116, 0.9754], ["Mg", "4b", 0.2612, 0.0956, 0.3247], ["Pd", "2a", 0.7231, 0, 0.7281]], "relaxed_in": "r²SCAN", "starting_structure": "a calculated one from the Alexandria database"}, "ground_state": {"method": "r²SCAN", "program": "dft", "energy_above_hull_meV_per_atom": 72, "magnetic_order": "none"}, "notes_on_the_results": {"notes": ["The plasma frequency is 2.15 eV at 3° from [101], 2.08 at 7° from [10−1] and 2.06 along b, with a root mean square of 2.09. On their own k-mesh, these sums have 0.75 states per eV and atom at the Fermi level.", "The resistivity times λ is 30.2 × 10⁻¹⁶ Ω m² at 18° from the normal to the bc plane, 33.0 at 18° from c and 33.6 along b, with a harmonic mean of 32.2."]}, "run_times": {"this_property": ["r²SCAN single point with band energies, 28 runs (29 atoms, 60 k-points): from 1.9 min (bands at 32 k-points) to 13 min (bands at 894 k-points) on 16 vCPUs (Intel Xeon), summing to 3.9 h.", "BoltzTraP2, band interpolation and Boltzmann transport, 5 runs (29 atoms, 19 bands): from 3 s (74 irreducible k-points) to 17 s (1,305 irreducible k-points) on 4 vCPUs (AMD EPYC), summing to 33 s.", "BoltzTraP2, band interpolation and Boltzmann transport, 2 runs (29 atoms, 19 bands): 57 s (3,608 irreducible k-points) and 6.8 min (10,728 irreducible k-points) on 32 vCPUs (AMD EPYC).", "Together these used 67 vCPU-hours."]}}